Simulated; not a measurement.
{"material": "amorphous SiO₂/largely crystalline HfO₂ with an oxide layer of 75% Ce and 25% Tc", "family": "dipole layers between amorphous silica and largely crystalline hafnia", "design": {"dopant": "Ce", "codopant": "Tc", "share": 25}, "added_cations_1e14_per_cm2": {"Ce": 5.44, "Tc": 1.81}, "method": "Learned potentials made this structure. NEP89 quenched the two films, and PET-MAD relaxed them, and then, with every mass set to 25 u, melted the middle of the stack at 5000 K, held it at 3200 K for 4.5 ps, cooled it to 1400 K in 9 ps and then to 100 K, and relaxed it. r²SCAN at 500 eV (PAW, Γ point, dipole correction) then relaxed it for up to 12 steps, towards 0.12 eV/Å. Atoms tagged 0 stayed where the potentials put them, and those tagged 2 moved as one body. The undoped stacks' and crystalline oxides' values were calculated beforehand in the DFT code, with the same PAW files. A threshold shift is the vacuum step of a blank, which is the same stack with a layer of HfO₂, less this stack's. In trials with Tc alone, no chain of bonds joined the silica to the hafnia in 8 of 11 cells. The shift of such a cell is that of two separate faces with the oxide between them, and not of a bonded gate stack.", "check_against_measurements": "This method missed its check: for six elements, differences between mean shifts were 0.32 V off, where 0.25 was allowed and predicting no change gives 0.44. That supports a large change's direction, and not its size. The other quantities are unchecked. No measured shift was compared for Ce. No measured shift was compared for Tc.", "limits": "There is no silicon channel, gate metal or fixed charge, and the layer was put at the interface by hand. The potentials have no explicit long-range electrostatics. PET-MAD's energies favour large dipoles more than r²SCAN's do, so it probably exaggerates differences between layers. The slab's free faces can set its gap. The melt's height is fixed by an assumed volume for each oxide, which the added thickness mostly repeats.", "note": "This is one small glass. Its step scatters from glass to glass by 0.6 to 1.2 V, depending on the layer, so only the mean of many is a prediction. A state's shares are as the DFT code divides it among the atoms, and another division would give other shares.", "zero_of_the_shifts": "The blank only adds HfO₂ to HfO₂, which should shift nothing, yet its vacuum step lies 0.26 ± 0.05 V from that of the stack with no layer, for an unknown cause. So the zero of these shifts is unsure by about that much, and those from the blank were mostly more negative than the measured ones.", "threshold_shift_of_all_cells_V": {"mean": -0.52, "standard_error": 0.061, "cells": 114, "mean_from_the_stack_with_no_layer": -0.253}, "r2SCAN": {"vacuum_step_hafnia_less_silica_eV": -0.451, "slab_gap_eV": 0.826, "highest_filled_state_shares": {"Si": 0.0, "O": 0.95, "Hf": 0.04, "Tc": 0.0, "Ce": 0.01}, "lowest_empty_state_shares": {"Si": 0.0, "O": 0.04, "Hf": 0.0, "Tc": 0.0, "Ce": 0.96}, "threshold_shift_V": -1.461, "largest_force_left_eV_per_angstrom": 0.101, "dopants": {"Ce": {"effective_coordination_number": 5.08, "oxygen_bond_angstrom": 2.231, "share_of_its_oxygens_on_Si": 0.45, "share_of_its_oxygens_on_Hf": 0.34}, "Tc": {"effective_coordination_number": 4.19, "oxygen_bond_angstrom": 1.759, "share_of_its_oxygens_on_Si": 0.0, "share_of_its_oxygens_on_Hf": 0.11}}, "Si_O_Si_bridges": 40, "oxygens_on_one_Si": 16, "O_O_bonds": 0}, "structure_from_the_learned_potentials": {"cell_angstrom": [10.5, 10.5, 30.0], "elements": "Si Si O O O O Si Si O Si Si Si O O Si O O O O O Si Si Si O Si Si O O Si Si O Si O O O O O Si Si O O O O O O O O O O O Si O Si O O O Si O O O Si O O O O O O O O Si Si O O O O O O O O Hf Hf O Hf Hf O O Hf O O Hf Hf O O O Hf O O O O O O O Hf O O Hf Hf Hf Hf O O Hf Hf O O O Hf Hf O O O O O O Hf O O Hf Hf O O O O Hf O O Hf O O O Hf O Hf O Tc O Ce O O O Ce O Ce O Tc Ce O Ce O O O O Ce O O O O O O O O", "tags": "010100010111011111010101011000001110111100011011101101011010000110011010122222112222222112211212121211111112222112212221112122121212211111221111111111111111111111111111111", "positions_angstrom": [[0.085, 1.847, 6.254], [1.031, 8.161, 9.281], [5.733, 1.923, 8.916], [1.691, 4.423, 11.204], [9.48, 2.924, 5.622], [9.494, 8.159, 6.194], [8.336, 3.964, 6.249], [1.016, 1.334, 12.982], [6.788, 7.422, 5.964], [3.302, 4.367, 11.042], [6.887, 1.673, 10.038], [1.892, 8.881, 12.048], [6.843, 3.628, 5.675], [3.637, 5.881, 10.595], [4.298, 7.254, 11.096], [4.938, 5.848, 17.17], [10.36, 4.172, 14.994], [10.317, 2.909, 17.578], [8.656, 5.58, 6.145], [7.981, 3.542, 13.876], [0.212, 9.227, 6.545], [0.394, 3.495, 11.192], [4.4, 2.756, 8.521], [10.066, 1.774, 13.64], [8.275, 7.118, 6.626], [8.624, 7.155, 9.765], [2.088, 2.084, 13.918], [4.267, 8.167, 5.182], [3.259, 9.254, 5.933], [3.869, 7.798, 8.301], [1.657, 8.867, 5.821], [5.261, 3.991, 5.936], [5.482, 6.691, 12.094], [8.143, 5.823, 10.543], [4.37, 9.74, 14.232], [4.216, 2.88, 5.311], [5.533, 7.228, 14.773], [7.495, 9.586, 11.624], [9.587, 3.326, 13.869], [3.674, 3.344, 9.829], [1.594, 2.156, 5.705], [10.28, 0.24, 6.058], [2.362, 7.375, 8.729], [4.731, 7.97, 9.689], [0.888, 1.973, 11.477], [8.092, 7.309, 8.246], [8.367, 1.591, 9.363], [3.304, 5.895, 15.125], [6.722, 0.273, 10.858], [3.715, 9.208, 7.503], [10.499, 8.311, 16.696], [1.453, 9.111, 10.51], [5.203, 6.975, 5.861], [6.844, 2.939, 11.046], [8.313, 3.641, 7.83], [7.993, 8.408, 10.599], [6.248, 7.429, 13.358], [0.012, 2.103, 7.855], [10.276, 7.218, 9.739], [4.516, 6.73, 7.301], [3.172, 1.799, 5.982], [5.078, 5.465, 5.236], [3.427, 1.845, 7.593], [9.885, 4.052, 12.368], [10.042, 3.632, 9.844], [3.462, 0.288, 5.425], [4.916, 3.97, 7.548], [3.77, 0.548, 16.592], [6.499, 8.925, 12.764], [9.313, 2.744, 8.723], [4.386, 6.832, 15.926], [0.502, 9.185, 8.163], [5.83, 3.965, 18.642], [4.386, 4.313, 23.005], [1.909, 2.558, 24.763], [4.718, 6.063, 24.816], [9.968, 2.556, 24.817], [1.909, 6.06, 24.763], [5.493, 0.997, 19.005], [9.658, 6.146, 19.674], [3.275, 9.56, 23.29], [7.158, 9.561, 24.761], [5.863, 7.809, 24.391], [0.611, 4.305, 24.392], [4.385, 0.811, 23.006], [1.858, 7.81, 22.804], [0.61, 7.806, 24.391], [0.699, 4.953, 18.897], [0.305, 7.836, 19.291], [0.614, 0.806, 24.392], [8.526, 9.559, 23.289], [0.468, 9.604, 21.035], [3.047, 7.672, 19.142], [9.638, 0.807, 23.005], [4.265, 2.516, 19.53], [7.108, 7.806, 22.804], [8.555, 4.321, 19.283], [1.909, 9.558, 24.763], [2.228, 3.494, 16.448], [7.16, 6.062, 24.764], [8.85, 9.892, 12.451], [2.955, 9.62, 21.086], [7.047, 4.27, 20.693], [7.689, 5.333, 16.77], [7.276, 2.652, 16.848], [1.76, 7.88, 20.713], [1.754, 4.435, 20.645], [3.274, 6.062, 23.29], [5.86, 0.809, 24.392], [4.717, 9.559, 24.816], [7.156, 2.558, 24.761], [0.62, 4.596, 16.838], [9.537, 9.459, 19.593], [9.968, 6.057, 24.814], [1.858, 4.309, 22.806], [0.497, 6.056, 21.142], [8.525, 2.556, 23.291], [8.525, 6.057, 23.289], [4.715, 2.562, 24.818], [8.214, 9.624, 21.156], [3.029, 2.521, 21.16], [5.736, 2.647, 20.916], [9.636, 4.305, 23.006], [8.267, 2.491, 21.109], [3.275, 2.561, 23.289], [7.108, 0.808, 22.805], [9.272, 9.078, 17.53], [5.86, 4.31, 24.393], [9.532, 2.448, 19.375], [7.105, 4.311, 22.807], [3.287, 4.302, 19.219], [1.858, 0.811, 22.805], [9.636, 7.808, 23.002], [6.778, 7.818, 20.662], [0.552, 2.682, 20.639], [3.056, 6.079, 21.12], [6.797, 0.776, 20.619], [6.787, 0.523, 14.765], [4.386, 7.811, 23.003], [9.968, 9.557, 24.816], [1.667, 0.758, 20.684], [0.27, 0.657, 19.046], [4.33, 6.134, 19.2], [5.742, 9.564, 20.674], [5.05, 0.342, 15.281], [8.256, 5.967, 21.224], [8.103, 0.27, 16.552], [1.015, 7.698, 12.709], [0.176, 6.688, 16.808], [3.426, 8.317, 11.974], [3.305, 3.792, 14.531], [3.957, 8.185, 16.656], [7.34, 4.629, 12.142], [5.582, 4.138, 15.455], [6.482, 4.189, 16.917], [9.539, 8.05, 13.281], [7.686, 6.642, 13.39], [4.404, 9.462, 18.451], [5.768, 5.902, 20.629], [2.822, 1.079, 18.987], [8.239, 0.763, 19.054], [4.036, 4.03, 12.433], [1.376, 1.024, 16.998], [9.981, 0.824, 16.084], [4.707, 1.931, 14.654], [1.257, 9.351, 16.884], [5.628, 7.746, 18.934], [1.469, 10.258, 12.846], [9.8, 8.592, 15.204], [6.001, 9.998, 16.777], [8.31, 7.719, 19.426]]}, "structure_after_r2SCAN": {"cell_angstrom": [10.5, 10.5, 30.0], "elements": "Si Si O O O O Si Si O Si Si Si O O Si O O O O O Si Si Si O Si Si O O Si Si O Si O O O O O Si Si O O O O O O O O O O O Si O Si O O O Si O O O Si O O O O O O O O Si Si O O O O O O O O Hf Hf O Hf Hf O O Hf O O Hf Hf O O O Hf O O O O O O O Hf O O Hf Hf Hf Hf O O Hf Hf O O O Hf Hf O O O O O O Hf O O Hf Hf O O O O Hf O O Hf O O O Hf O Hf O Tc O Ce O O O Ce O Ce O Tc Ce O Ce O O O O Ce O O O O O O O O", "tags": "010100010111011111010101011000001110111100011011101101011010000110011010122222112222222112211212121211111112222112212221112122121212211111221111111111111111111111111111111", "positions_angstrom": [[0.085, 1.847, 6.254], [1.05, 8.181, 9.285], [5.733, 1.923, 8.916], [1.741, 4.541, 11.112], [9.48, 2.924, 5.622], [9.494, 8.159, 6.194], [8.336, 3.964, 6.249], [1.185, 1.416, 12.939], [6.788, 7.422, 5.964], [3.359, 4.436, 11.009], [6.891, 1.685, 10.038], [1.97, 8.948, 12.03], [6.843, 3.628, 5.675], [3.769, 5.934, 10.574], [4.381, 7.329, 11.078], [5.103, 5.939, 17.13], [10.514, 4.228, 14.947], [10.436, 2.94, 17.492], [8.656, 5.58, 6.145], [8.13, 3.535, 13.858], [0.212, 9.227, 6.545], [0.48, 3.556, 11.144], [4.4, 2.756, 8.521], [10.232, 1.824, 13.603], [8.275, 7.118, 6.626], [8.66, 7.159, 9.75], [2.243, 2.186, 13.87], [4.267, 8.167, 5.182], [3.259, 9.254, 5.933], [3.869, 7.798, 8.301], [1.657, 8.867, 5.821], [5.261, 3.991, 5.936], [5.613, 6.862, 12.055], [8.2, 5.828, 10.537], [4.663, 9.872, 14.132], [4.216, 2.88, 5.311], [5.709, 7.298, 14.75], [7.67, 9.652, 11.562], [9.742, 3.362, 13.842], [3.702, 3.369, 9.83], [1.594, 2.156, 5.705], [10.28, 0.24, 6.058], [2.362, 7.375, 8.729], [4.76, 8.036, 9.656], [1.039, 2.059, 11.436], [8.092, 7.309, 8.246], [8.372, 1.591, 9.362], [3.448, 6.02, 15.098], [6.757, 0.278, 10.867], [3.715, 9.208, 7.503], [10.649, 8.365, 16.7], [1.493, 9.138, 10.5], [5.203, 6.975, 5.861], [6.864, 2.947, 11.045], [8.313, 3.641, 7.83], [8.024, 8.421, 10.556], [6.425, 7.472, 13.343], [0.012, 2.103, 7.855], [10.306, 7.226, 9.745], [4.516, 6.73, 7.301], [3.172, 1.799, 5.982], [5.078, 5.465, 5.236], [3.427, 1.845, 7.593], [9.989, 4.096, 12.342], [10.053, 3.636, 9.838], [3.462, 0.288, 5.425], [4.916, 3.97, 7.548], [3.945, 0.596, 16.474], [6.915, 8.954, 12.868], [9.313, 2.744, 8.723], [4.544, 6.94, 15.893], [0.502, 9.185, 8.163], [5.992, 4.173, 18.636], [4.607, 4.424, 22.966], [2.13, 2.668, 24.724], [4.94, 6.173, 24.778], [10.189, 2.666, 24.779], [2.131, 6.171, 24.725], [5.695, 1.106, 18.99], [9.867, 6.25, 19.625], [3.497, 9.67, 23.251], [7.379, 9.672, 24.723], [6.084, 7.919, 24.353], [0.833, 4.416, 24.354], [4.607, 0.921, 22.967], [2.079, 7.921, 22.766], [0.832, 7.917, 24.352], [0.853, 4.952, 18.872], [0.517, 7.948, 19.239], [0.835, 0.916, 24.354], [8.748, 9.669, 23.251], [0.686, 9.712, 20.99], [3.265, 7.774, 19.116], [9.859, 0.918, 22.966], [4.48, 2.642, 19.495], [7.33, 7.917, 22.766], [8.746, 4.425, 19.239], [2.13, 9.668, 24.724], [2.377, 3.604, 16.425], [7.381, 6.172, 24.726], [9.103, 9.996, 12.218], [3.187, 9.74, 21.014], [7.252, 4.388, 20.668], [7.854, 5.506, 16.728], [7.33, 2.848, 16.843], [1.974, 7.989, 20.672], [1.96, 4.532, 20.619], [3.496, 6.173, 23.251], [6.082, 0.919, 24.354], [4.939, 9.669, 24.778], [7.377, 2.668, 24.723], [0.732, 4.642, 16.828], [9.751, 9.565, 19.562], [10.19, 6.167, 24.776], [2.079, 4.42, 22.768], [0.725, 6.164, 21.075], [8.746, 2.666, 23.252], [8.747, 6.168, 23.251], [4.937, 2.673, 24.779], [8.438, 9.745, 21.113], [3.254, 2.616, 21.113], [5.95, 2.766, 20.878], [9.857, 4.415, 22.967], [8.483, 2.602, 21.068], [3.497, 2.672, 23.251], [7.329, 0.919, 22.767], [9.429, 9.187, 17.481], [6.082, 4.421, 24.355], [9.75, 2.576, 19.368], [7.327, 4.421, 22.768], [3.467, 4.413, 19.187], [2.08, 0.922, 22.766], [9.858, 7.918, 22.964], [7.005, 7.915, 20.636], [0.773, 2.774, 20.621], [3.281, 6.183, 21.076], [7.008, 0.892, 20.601], [7.026, 0.626, 14.725], [4.608, 7.921, 22.964], [10.189, 9.667, 24.778], [1.9, 0.859, 20.644], [0.477, 0.764, 19.003], [4.54, 6.231, 19.236], [5.974, 9.66, 20.614], [5.275, 0.489, 15.209], [8.485, 6.08, 21.174], [8.274, 0.469, 16.606], [1.065, 7.794, 12.712], [0.276, 6.736, 16.859], [3.493, 8.367, 11.96], [3.455, 3.896, 14.528], [4.16, 8.295, 16.623], [7.434, 4.62, 12.155], [5.76, 4.358, 15.343], [6.589, 4.422, 16.862], [9.588, 8.16, 13.251], [7.807, 6.589, 13.37], [4.635, 9.566, 18.452], [5.978, 6.017, 20.658], [3.028, 1.206, 18.915], [8.448, 0.893, 19.024], [4.085, 4.12, 12.408], [1.557, 1.061, 16.971], [10.188, 0.826, 16.007], [4.898, 2.071, 14.588], [1.427, 9.384, 16.856], [5.845, 7.812, 18.902], [1.637, 10.347, 12.807], [10.004, 8.554, 15.163], [6.23, 10.174, 16.767], [8.524, 7.829, 19.388]]}, "run_times": ["melt and quench of 2 cells with the learned potential PET-MAD, 64 runs (171 atoms): 2,659 to 7,281 s each on 4 vCPUs (AMD EPYC, Intel Xeon).", "r²SCAN relaxation, 127 runs (171 atoms): 703 to 15,956 s each on 16 vCPUs (AMD EPYC, Intel Xeon).", "HSE06 single point, 4 runs (171 atoms): 905 to 3,491 s each on 16 vCPUs (AMD EPYC, Intel Xeon).", "r²SCAN relaxation, with no result as it passed its time limit: 21,604 s on 16 vCPUs (AMD EPYC)."]}